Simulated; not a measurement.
{"property": "hyperfine couplings of a paramagnetic defect, as ESR and ENDOR would see them", "host": "α-Al₂O₃", "formula": "Al2O3", "defect": "C on a site of Al next to Mg on a site of Al", "symbol": "C_Al–Mg_Al", "charge": 3, "spin_S": "3/2", "method": "Every coupling is calculated by DFT, and not measured, in the plane-wave PAW program VASP 6.6.1 (a patched build), with the tensors as in Szász, Hornos, Marsman and Gali (Phys. Rev. B 88, 075202). Each is under its method's name: the screened hybrid HSE06; DD-PBE0, an unscreened hybrid with a share of 1/ε∞ = 0.322 of exact exchange (with ε∞ from r²SCAN in our DFT code); the meta-GGA r²SCAN; or the GGA PBEsol. With less exact exchange a trapped carrier tends to spread further. The cell has 190 sites, on r²SCAN's lattice from our DFT code, with the Γ point alone, a cutoff of 405 eV and the PAW files Al_GW, C, Mg_pv and O. The starting structure and the spin came from an earlier search over sites, shapes and spins, in r²SCAN and HSE06 in our DFT code. HSE06 relaxed it at that spin, aiming at forces under 0.05 eV/Å. Each method was then made self-consistent at that one structure and spin, from HSE06's orbitals. The contact term includes VASP's perturbative term for the core's polarisation at C and O, which VASP finds with a GGA's potential in every method. It leaves out the frozen core's polarisation at Al and Mg. No zero-field splitting is given, since this method can't give one for spins on heavier atoms or on separate anions. The calculation is scalar-relativistic, with no spin–orbit coupling, and so has no g shift and no orbital term. It has no vibrations either. Nuclear spins, moments and abundances are from EasySpin's table, after Stone (IAEA INDC(NDS)-0658 and 0650).", "lab_check": "For nuclei other than transition-metal guests' own, the method passed its check against 73 measured couplings of 45 centres: HSE06's median error in a coupling's size was 7%, with 65 within 30%. DD-PBE0's was 7%, r²SCAN's 10% and PBEsol's 19%. HSE06's median error in 16 measured quadrupole couplings' sizes was 8%, and 58 of 71 centres had the point group of their source's model. Signs weren't checked, and many of the measured values were read from abstracts or from others' tables. Another 8 measured centres have no finished calculation.", "known_error": "In tests in HSE06 on a few centres, the largest coupling of the atom with the most spin changed by up to 7% in a cell twice as large (5 centres, in SiC, AlN, Si₃N₄ and HfO₂), by up to 3% with a higher cutoff and finer grids (9 centres), and by under 1% when relaxed further (10). In the first two of those tests, weaker couplings changed by up to 11% and 6%. All of those were at the Γ point. For five more centres in smaller cells of InGaZnO₄, In₂O₃ and ZnO, three of them at a mean-value point, the higher cutoff and finer grids changed none by over 4%. In narrower gaps the spin reaches further, and the errors are larger: for Se⁺ in Si, in PBEsol, 512 sites on a mesh changed the nearest Si's coupling by about 20%, and a weaker one by over a factor of two. Each PAW file was tested on a few small radicals or free ions, against all-electron X2C in PySCF in the same functional, with the coupling's operator by our own code. Each isotope below has VASP's error in a for the worst test with s-like spin, and for the worst with pure p or d spin, whose a comes from polarisation alone, where there was such a test. Those errors are percentages of the all-electron HSE06 value, and a positive one lies on the side away from zero. With p or d spin, much of r²SCAN's and PBEsol's difference from HSE06 in a is this error in the core's treatment, so b and the atoms' spins compare the functionals more fairly. The field gradients weren't tested in that way. Quadrupole couplings of B, Zn, Ga, Ge and In may be somewhat off. Searching 61 defects again, with three times the random moves, found a lower state at 7 of their 183 stable charges (4%).", "definitions": "Couplings are for H = S·A·I, with the state's whole spin S, and include the sign of the isotope's magnetic moment. The isotropic part a is the contact term. The axial part b is half of the dipolar principal value of largest size, so an axial tensor has a + 2b along its axis and a − b across it. At g = 2, 28.0 MHz splits a line by 1 mT. Vzz is the electric field gradient's principal value of largest size, and η is |Vxx − Vyy|/|Vzz|. In the methods other than HSE06, b and Vzz are from the principal values whose axes lie nearest to HSE06's. An atom's spin is the net spin, in electrons, of all the space that is nearer to it than to any other atom, so a vacancy's is shared among its neighbours. The parts by angular momentum are those within its PAW sphere, which misses much of a diffuse orbital and can take in some of a neighbour's. Places are in Å from the defect's middle. They and the axes are in the Cartesian frame of the primitive cell below. A small v is a vacancy.", "notes": ["Another state, with Sz = 1/2, was relaxed too, and in HSE06 lies 0.01 eV above this one, which is too close to tell which is the ground state. That one has opposed spins, and so is a mixture of spin states, whose own energies usually lie further apart.", "The quadrupole coupling of Al may be somewhat too small, through its PAW file."], "structure_in_HSE06": {"in_words": "One C lies 0.72 Å from a 6-fold site of Al, with 3 O at 1.28 to 1.31 Å. One Mg lies on a 6-fold site of Al, with 6 O at 1.94 to 2.11 Å. Those two atoms are 2.98 Å apart.", "atoms_as_element_x_y_z_spin": ["C 1.23 -0.70 -0.45 0.00", "Mg -1.23 0.70 0.45 0.00", "O 0.60 0.40 -0.55 0.03", "O 0.58 -1.82 -0.43 0.02", "O 2.54 -0.70 -0.41 0.01", "O -2.21 2.16 -0.37 0.00", "O -1.92 -0.91 -0.40 0.01", "O -2.71 0.71 1.89 0.00", "O -0.43 1.98 1.87 0.00", "O -0.45 -0.62 1.85 0.00", "O 2.01 -2.01 -2.73 0.72", "O -0.42 -0.73 -2.72 0.78", "O 1.92 0.75 -2.75 0.71", "O 2.63 -3.37 -4.61 0.23", "O 2.78 1.97 -4.61 0.24"]}, "spin_on_all_atoms_by_element": {"HSE06": {"Al": -0.06, "C": 0.0, "Mg": 0.0, "O": 3.06}, "DD-PBE0": {"Al": -0.07, "C": 0.0, "Mg": 0.0, "O": 3.06}, "r²SCAN": {"Al": -0.06, "C": 0.01, "Mg": 0.0, "O": 3.05}, "PBEsol": {"Al": -0.03, "C": 0.01, "Mg": 0.0, "O": 3.02}}, "isotopes": {"¹³C": {"I": "1/2", "γ/2π_MHz/T": 10.708, "natural_abundance_percent": 1.07, "tests_on_radicals": {"with s-like spin": {"all_electron_a_in_HSE06_MHz": 288, "VASP's_error_percent": {"HSE06": 1, "r²SCAN": 9, "PBEsol": 5}}, "with pure p spin": {"all_electron_a_in_HSE06_MHz": 83.2, "VASP's_error_percent": {"HSE06": 5, "r²SCAN": 40, "PBEsol": 19}}, "VASP's_error_in_b_in_HSE06_percent": 3}}, "²⁵Mg": {"I": "5/2", "γ/2π_MHz/T": -2.608, "Q_barn": 0.199, "natural_abundance_percent": 10.0, "tests_on_radicals": {"with s-like spin": {"all_electron_a_in_HSE06_MHz": -177, "VASP's_error_percent": {"HSE06": 0, "r²SCAN": -6, "PBEsol": 0}}, "VASP's_error_in_b_in_HSE06_percent": 1}}, "¹⁷O": {"I": "5/2", "γ/2π_MHz/T": -5.774, "Q_barn": -0.0256, "natural_abundance_percent": 0.038, "tests_on_radicals": {"with s-like spin": {"all_electron_a_in_HSE06_MHz": -275, "VASP's_error_percent": {"HSE06": 3, "r²SCAN": 15, "PBEsol": 6}}, "with pure p spin": {"all_electron_a_in_HSE06_MHz": -58.8, "VASP's_error_percent": {"HSE06": 5, "r²SCAN": 69, "PBEsol": 19}}, "VASP's_error_in_b_in_HSE06_percent": 2}}, "²⁷Al": {"I": "5/2", "γ/2π_MHz/T": 11.103, "Q_barn": 0.1466, "natural_abundance_percent": 100.0, "tests_on_radicals": {"with s-like spin": {"all_electron_a_in_HSE06_MHz": 640, "VASP's_error_percent": {"HSE06": -1, "r²SCAN": -5, "PBEsol": 0}}, "with pure p spin": {"all_electron_a_in_HSE06_MHz": -118, "VASP's_error_percent": {"HSE06": 4, "r²SCAN": 11, "PBEsol": -4}}, "VASP's_error_in_b_in_HSE06_percent": 0}}}, "about_the_shells": "No symmetry was imposed on the runs. The approximate point group has those of the crystal's operations that keep the nearby atoms within 0.07 Å (0.2 Å in a flexible network, if its bonds match), and the main spins and their couplings within 15%, in HSE06 or on a mesh if one was run. Spins and tensors are averaged over it, since the supercell and its k-point often have less symmetry than the defect. Where they split like nuclei by more than that, the group found is too low. A shell is the nuclei of one element that lie about as far from the defect's middle and whose principal values match within about 5% of the largest, by symmetry or by chance. Its values are their mean, and its place, neighbours and axis are those of one of them. Only the defect's own atoms, those with the most spin and the most strongly coupled are given, and none that lies nearly as close to the defect's image in the next cell. The values are for one frozen structure, whose spin can be gathered on fewer atoms than ESR finds. A real centre that hops or tunnels between like distortions shows their average, and one on another of the host's sites may differ.", "approximate_point_group": "C1", "shells": [{"nucleus": "¹³C", "count": 1, "role": "the defect's own", "place_Å": "1.23 -0.70 -0.45", "from_the_nearest_atom_with_the_most_spin_Å": 2.8, "neighbours": "3 O at 1.28 to 1.31 Å", "spin_on_each_atom": {"HSE06": 0.004, "DD-PBE0": 0.004, "r²SCAN": 0.005, "PBEsol": 0.006}, "spin_in_its_sphere_in_HSE06": {"p": 0.002}, "isotropic_a_MHz": {"HSE06": -0.13, "DD-PBE0": -0.13, "r²SCAN": 0.18, "PBEsol": -0.23}, "core's_part_of_a_in_HSE06_MHz": -0.21, "axial_b_MHz": {"HSE06": 0.53, "DD-PBE0": 0.53, "r²SCAN": 0.56, "PBEsol": 0.51}, "principal_values_in_HSE06_MHz": [0.93, -0.72, -0.59], "axis_of_b_in_HSE06": "0.01 0.02 1.00"}, {"nucleus": "²⁵Mg", "count": 1, "role": "the defect's own", "place_Å": "-1.23 0.70 0.45", "from_the_nearest_atom_with_the_most_spin_Å": 3.57, "neighbours": "6 O at 1.94 to 2.11 Å", "spin_on_each_atom": {"HSE06": 0.0, "DD-PBE0": 0.0, "r²SCAN": 0.0, "PBEsol": 0.0}, "isotropic_a_MHz": {"HSE06": 0.01, "DD-PBE0": 0.02, "r²SCAN": -0.01, "PBEsol": -0.1}, "axial_b_MHz": {"HSE06": -0.05, "DD-PBE0": -0.05, "r²SCAN": -0.05, "PBEsol": -0.04}, "principal_values_in_HSE06_MHz": [-0.08, 0.07, 0.06], "quadrupole_coupling_eQVzz/h_MHz": {"HSE06": 10.6, "DD-PBE0": 10.7, "r²SCAN": 10.7, "PBEsol": 9.93}, "η_in_HSE06": 0.48}, {"nucleus": "¹⁷O", "count": 1, "role": "the one with the most spin in HSE06", "place_Å": "-0.42 -0.73 -2.72", "neighbours": "3 Al at 1.88 to 2.02 Å", "spin_on_each_atom": {"HSE06": 0.776, "DD-PBE0": 0.815, "r²SCAN": 0.706, "PBEsol": 0.606}, "spin_in_its_sphere_in_HSE06": {"s": 0.013, "p": 0.64}, "isotropic_a_MHz": {"HSE06": -18.6, "DD-PBE0": -21.0, "r²SCAN": -31.5, "PBEsol": -9.97}, "core's_part_of_a_in_HSE06_MHz": 34.2, "axial_b_MHz": {"HSE06": -39.6, "DD-PBE0": -41.5, "r²SCAN": -35.8, "PBEsol": -28.8}, "principal_values_in_HSE06_MHz": [-97.8, 21.9, 19.9], "axis_of_b_in_HSE06": "0.45 0.36 0.82", "quadrupole_coupling_eQVzz/h_MHz": {"HSE06": -12.0, "DD-PBE0": -12.9, "r²SCAN": -10.4, "PBEsol": -7.6}, "η_in_HSE06": 0.17}, {"nucleus": "¹⁷O", "count": 1, "place_Å": "2.01 -2.01 -2.73", "from_the_nearest_atom_with_the_most_spin_Å": 2.75, "neighbours": "3 Al at 1.87 to 2.01 Å", "spin_on_each_atom": {"HSE06": 0.719, "DD-PBE0": 0.761, "r²SCAN": 0.649, "PBEsol": 0.56}, "spin_in_its_sphere_in_HSE06": {"s": 0.012, "p": 0.596}, "isotropic_a_MHz": {"HSE06": -18.3, "DD-PBE0": -20.6, "r²SCAN": -29.5, "PBEsol": -9.64}, "core's_part_of_a_in_HSE06_MHz": 31.8, "axial_b_MHz": {"HSE06": -37.0, "DD-PBE0": -39.2, "r²SCAN": -33.3, "PBEsol": -27.1}, "principal_values_in_HSE06_MHz": [-92.3, 19.6, 17.9], "axis_of_b_in_HSE06": "-0.54 0.27 0.80", "quadrupole_coupling_eQVzz/h_MHz": {"HSE06": -11.0, "DD-PBE0": -12.0, "r²SCAN": -9.39, "PBEsol": -6.98}, "η_in_HSE06": 0.19}, {"nucleus": "¹⁷O", "count": 1, "place_Å": "1.92 0.75 -2.75", "from_the_nearest_atom_with_the_most_spin_Å": 2.77, "neighbours": "3 Al at 1.86 to 2.00 Å", "spin_on_each_atom": {"HSE06": 0.706, "DD-PBE0": 0.746, "r²SCAN": 0.642, "PBEsol": 0.559}, "spin_in_its_sphere_in_HSE06": {"s": 0.012, "p": 0.587}, "isotropic_a_MHz": {"HSE06": -18.1, "DD-PBE0": -20.5, "r²SCAN": -29.2, "PBEsol": -9.54}, "core's_part_of_a_in_HSE06_MHz": 31.4, "axial_b_MHz": {"HSE06": -36.6, "DD-PBE0": -38.7, "r²SCAN": -33.2, "PBEsol": -27.4}, "principal_values_in_HSE06_MHz": [-91.4, 19.2, 17.7], "axis_of_b_in_HSE06": "0.00 -0.59 0.81", "quadrupole_coupling_eQVzz/h_MHz": {"HSE06": -10.8, "DD-PBE0": -11.7, "r²SCAN": -9.32, "PBEsol": -7.05}, "η_in_HSE06": 0.19}, {"nucleus": "¹⁷O", "count": 1, "place_Å": "2.78 1.97 -4.61", "from_the_nearest_atom_with_the_most_spin_Å": 4.59, "neighbours": "4 Al at 1.88 to 2.07 Å", "spin_on_each_atom": {"HSE06": 0.243, "DD-PBE0": 0.22, "r²SCAN": 0.253, "PBEsol": 0.251}, "spin_in_its_sphere_in_HSE06": {"s": 0.006, "p": 0.213}, "isotropic_a_MHz": {"HSE06": -11.5, "DD-PBE0": -12.3, "r²SCAN": -14.5, "PBEsol": -7.14}, "core's_part_of_a_in_HSE06_MHz": 11.6, "axial_b_MHz": {"HSE06": -13.9, "DD-PBE0": -12.7, "r²SCAN": -14.2, "PBEsol": -13.5}, "principal_values_in_HSE06_MHz": [-39.2, 2.39, 2.32], "axis_of_b_in_HSE06": "-0.45 -0.45 0.77", "quadrupole_coupling_eQVzz/h_MHz": {"HSE06": -2.49, "DD-PBE0": -2.08, "r²SCAN": -2.61, "PBEsol": -2.44}, "η_in_HSE06": 0.51}, {"nucleus": "¹⁷O", "count": 1, "place_Å": "2.63 -3.37 -4.61", "from_the_nearest_atom_with_the_most_spin_Å": 4.46, "neighbours": "4 Al at 1.88 to 2.07 Å", "spin_on_each_atom": {"HSE06": 0.228, "DD-PBE0": 0.202, "r²SCAN": 0.24, "PBEsol": 0.237}, "spin_in_its_sphere_in_HSE06": {"s": 0.006, "p": 0.2}, "isotropic_a_MHz": {"HSE06": -10.4, "DD-PBE0": -11.1, "r²SCAN": -13.3, "PBEsol": -6.25}, "core's_part_of_a_in_HSE06_MHz": 10.9, "axial_b_MHz": {"HSE06": -13.0, "DD-PBE0": -11.7, "r²SCAN": -13.5, "PBEsol": -12.7}, "principal_values_in_HSE06_MHz": [-36.4, 2.64, 2.54], "axis_of_b_in_HSE06": "-0.16 0.62 0.77", "quadrupole_coupling_eQVzz/h_MHz": {"HSE06": -2.26, "DD-PBE0": -1.81, "r²SCAN": -2.41, "PBEsol": -2.23}, "η_in_HSE06": 0.51}, {"nucleus": "²⁷Al", "count": 1, "place_Å": "1.17 -0.66 -3.96", "from_the_nearest_atom_with_the_most_spin_Å": 2.02, "neighbours": "6 O at 1.83 to 2.02 Å", "spin_on_each_atom": {"HSE06": -0.015, "DD-PBE0": -0.015, "r²SCAN": -0.015, "PBEsol": -0.011}, "spin_in_its_sphere_in_HSE06": {"s": -0.004, "p": -0.008, "d": -0.003}, "isotropic_a_MHz": {"HSE06": -11.2, "DD-PBE0": -11.5, "r²SCAN": -10.9, "PBEsol": -10.2}, "axial_b_MHz": {"HSE06": -0.14, "DD-PBE0": -0.15, "r²SCAN": -0.14, "PBEsol": -0.1}, "principal_values_in_HSE06_MHz": [-11.5, -11.0, -11.0], "axis_of_b_in_HSE06": "0.13 0.02 0.99", "quadrupole_coupling_eQVzz/h_MHz": {"HSE06": 7.1, "DD-PBE0": 7.34, "r²SCAN": 6.44, "PBEsol": 6.25}, "η_in_HSE06": 0.01}], "agreement_between_methods": {"about": "Each is against HSE06. The overlap is 1 − Σ|s − s′|/Σ(|s| + |s′|) over all atoms, and is 1 where their spins are the same. The counts and the mean are over the shells above that have a principal value of 5 MHz or more in HSE06, and the mean is of the changes' sizes, in the principal value whose axis lies nearest to that of HSE06's largest.", "DD-PBE0": {"overlap_of_the_atoms'_spins": 0.96, "shells_with_the_same_sign_of_a": "6 of 6", "same_strongest_shell": true, "mean_change_in_the_largest_principal_value_percent": 5}, "r²SCAN": {"overlap_of_the_atoms'_spins": 0.93, "shells_with_the_same_sign_of_a": "6 of 6", "same_strongest_shell": true, "mean_change_in_the_largest_principal_value_percent": 6}, "PBEsol": {"overlap_of_the_atoms'_spins": 0.85, "shells_with_the_same_sign_of_a": "6 of 6", "same_strongest_shell": true, "mean_change_in_the_largest_principal_value_percent": 21}}, "host_crystal": {"space_group": "R-3c", "primitive_cell_Å": ["-4.7596 0.0000 0.0000", "2.3798 -4.1219 0.0000", "-2.3798 1.3740 4.3321"], "supercell_matrix": [[-2, -3, -1], [0, 2, -1], [3, 0, -1]], "nearest_image_Å": 12.7}, "run_times": ["a rough start in PBEsol or PBEsol+U, an HSE06 relaxation, and the couplings in HSE06 and then in the three other methods, in VASP (190 atoms): 5,297 s on 16 vCPUs (Intel Xeon).", "a rough start in PBEsol or PBEsol+U and an HSE06 relaxation of the other state, in VASP (190 atoms): 6,953 s on 16 vCPUs (AMD EPYC)."]}